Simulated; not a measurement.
{"formula": "Pr6N3S4Cl", "space_group": "Pnma", "property": "effective masses", "method": {"name": "r²SCAN without spin–orbit coupling or phonons, as the bare bands' conductivity masses, averaged over each edge's carriers at 300 K", "program": "Our DFT code and BoltzTraP2 26.3.1"}, "notes": ["A carrier's mass is the harmonic mean over directions.", "The distance to the next band is the least at one k-point, among the states within 0.1 eV of the edge.", "Real 4f levels, which are left out, can lie within the gap, and then take the place of a band edge.", "Coordinates of k are in the reciprocal axes of the conventional cell.", "The remaining notes are on the crystal's structure and ground state.", "Pr is calculated as trivalent, with its 4f electrons held in the core, so their moment and levels are left out. Its PAW file is pslibrary's, regenerated with an added f projector that was set by agreement with VASP.", "The gap in r²SCAN is typically 20 to 30% too narrow, by our tests."], "caution": "Some of these results are doubtful; see the notes after them.", "structure": {"cell": {"a": 11.831, "b": 4.067, "c": 26.943}, "sites": [["Pr", "4c", 0.0568, 0.25, 0.0741], ["Pr", "4c", 0.0549, 0.25, 0.8087], ["Pr", "4c", 0.0891, 0.25, 0.5404], ["Pr", "4c", 0.1171, 0.25, 0.2948], ["Pr", "4c", 0.2639, 0.25, 0.6691], ["Pr", "4c", 0.2653, 0.25, 0.9345], ["N", "4c", 0.3871, 0.25, 0.7399], ["N", "4c", 0.402, 0.25, 0.9903], ["N", "4c", 0.4389, 0.25, 0.6242], ["S", "4c", 0.2855, 0.25, 0.1034], ["S", "4c", 0.3182, 0.25, 0.359], ["S", "4c", 0.3542, 0.25, 0.4931], ["S", "4c", 0.4565, 0.25, 0.8651], ["Cl", "4c", 0.3678, 0.25, 0.2325]], "relaxed_in": "r²SCAN", "starting_structure": "a measured one from the Crystallography Open Database"}, "values": {"electron_mass_mₑ": 1.5, "electron_masses_by_direction_mₑ": {"along b": 0.95, "along a": 1.9, "along c": 2.5}, "electron_density_of_states_mass_mₑ": 1.5, "effective_density_of_conduction_states_at_300_K_per_cm3": 4.6e+19, "conduction_bottom_at": "Γ", "distance_to_the_next_conduction_band_eV": 0.0, "hole_mass_mₑ": 6.5, "hole_masses_by_direction_mₑ": {"along b": 2.7, "along c": 23, "along a": 26}, "hole_density_of_states_mass_mₑ": 8.4, "effective_density_of_valence_states_at_300_K_per_cm3": 6.1e+20, "valence_top_at": "near k = (0.17, 0.47, 0)", "distance_to_the_next_valence_band_eV": 0.0}, "ground_state": {"method": "r²SCAN", "program": "our DFT code", "energy_above_hull_meV_per_atom": 54, "magnetic_order_without_4f_moments": "none"}, "notes_on_the_results": {"on_the_method": {"known_error": "We have no test on bands as narrow as its holes', whose masses depend strongly on the functional, and whose real carriers often hop as small polarons."}}, "run_times": {"this_property": ["Our DFT code, r²SCAN single point with band energies, 7 runs (56 atoms, 10 k-points): from 13 s (bands at 1 k-point) to 4.8 min (bands at 320 k-points) on 16 vCPUs, summing to 13 min.", "BoltzTraP2, band interpolation and Boltzmann transport (56 atoms, 16 bands, 220 irreducible k-points): 5 s on 4 vCPUs (Intel Xeon).", "Together these used 3.3 vCPU-hours."]}}